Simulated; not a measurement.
{"formula": "Ni5Zn", "space_group": "Cmmm", "property": "orbital make-up of the electronic states", "method": {"name": "r²SCAN, with Löwdin's projections of the states", "program": "our DFT code", "known_error": "In our tests on 61 crystals, our DFT code and VASP agreed within 0.05 eV on a centre and 1 point on a share nine times in ten, but another choice of orbitals often changes a share by 10 to 60% of itself, and typically moves a centre by 0.1 eV, or by 0.3 for an early metal's d and 0.7 for a metal's p."}, "notes": ["Our DFT code projects the states on free atoms' orbitals, made orthogonal by Löwdin's method, and our own script averages over energy, so counts and shares are approximate.", "A shell's centre is the mean energy of the middle 80% of its filled states, over all its element's atoms, and its marks are the means around their 10% and 90% points. Its count includes its share of the bonds, so a formally empty shell has one too.", "In our tests against measurement (in arXiv:1505.05245 and arXiv:2007.11150), r²SCAN put the d states of Zn and Cd 1.6 to 3.2 eV too high.", "Energies are from the Fermi level, and states are counted down to −12 eV, or −17 for Zn 3d. A shell may have gaps between its marks, so its centre is a mean and needn't be a level. Weight in a distant band can pull a mark far out, and the centre too.", "Densities of states are of both spins, and are converged to about 5%, except beside narrow peaks and in dips. Those at the Fermi level are averaged over about 0.1 eV, so beside a steep edge they take in its tail.", "The rest of the states lies in shells that aren't named, such as most elements' outer s, or in no orbital, as between the atoms. Most metals' empty p shells aren't projected on, so their neighbours' counts and shares take in part of that weight.", "The remaining notes are on the crystal's structure and ground state.", "r²SCAN can give a metal moments that are too large, or that the real one lacks, and can choose the wrong order."], "values": {"filled_shells": {"Ni 3d": {"electrons_per_atom": 8.9, "centre_eV": -2.07, "lower_mark_eV": -4.0, "upper_mark_eV": -0.6}, "Zn 3d": {"electrons_per_atom": 10.0, "centre_eV": -7.35, "lower_mark_eV": -7.6, "upper_mark_eV": -6.6}}, "states_at_the_fermi_level_per_eV_per_atom": 0.96, "mean_states_per_eV_per_atom_in_ranges_from_the_fermi_level": {"−1.5 to 0 eV": 1.94, "−0.3 to 0 eV": 1.04, "0 to 0.3 eV": 0.83, "0 to 1.5 eV": 0.54}, "shares_at_the_fermi_level_percent": {"Ni 3d": 88, "the rest": 11}, "states_at_the_fermi_level_per_eV_per_atom_of_its_element": {"Ni 3d": 1.02, "Zn 3d": 0.02}}, "structure": {"cell": {"a": 3.515, "b": 10.533, "c": 3.514}, "sites": [["Ni", "2a", 0, 0, 0], ["Ni", "4i", 0, 0.3307, 0], ["Ni", "4j", 0, 0.1692, 0.5], ["Zn", "2c", 0.5, 0, 0.5]], "relaxed_in": "r²SCAN", "starting_structure": "a calculated one from the Alexandria database"}, "ground_state": {"method": "r²SCAN", "program": "our DFT code", "energy_above_hull_meV_per_atom": 17, "magnetic_order": "ferromagnetic"}, "notes_on_the_results": {"notes": ["Within 1.5 eV of the Fermi level the density of states, per eV and atom and averaged over about 0.1 eV, is highest (2.80) at −1.10 eV. Within 1.5 eV of the Fermi level it is lowest (0.28) at +1.30 eV."]}, "run_times": {"this_property": ["Our DFT code, r²SCAN single point with density of states (6 atoms, 1,210 k-points, 7,600-point k-mesh for the density of states, spin-polarised): 60 s on 16 vCPUs (AMD EPYC)."]}}